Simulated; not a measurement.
{"formula": "C13H10Ag3As2NO5", "space_group": "P-1", "property": "orbital make-up of the electronic states", "method": {"name": "r²SCAN+rVV10, with Löwdin's projections of the states", "program": "our DFT code", "known_error": "In our tests on 61 crystals, our DFT code and VASP agreed within 0.05 eV on a centre and 1 point on a share nine times in ten, but another choice of orbitals often changes a share by 10 to 60% of itself, and typically moves a centre by 0.1 eV, or by 0.3 for an early metal's d and 0.7 for a metal's p."}, "notes": ["Our DFT code projects the states on free atoms' orbitals, made orthogonal by Löwdin's method, and our own script averages over energy, so counts and shares are approximate.", "A shell's centre is the mean energy of the middle 80% of its filled states, over all its element's atoms, and its marks are the means around their 10% and 90% points. Its count includes its share of the bonds, so a formally empty shell has one too.", "Energies are from the valence-band top, and states are counted down to −12 eV, or −17 for As 4s. A shell may have gaps between its marks, so its centre is a mean and needn't be a level. Weight in a distant band can pull a mark far out, and the centre too.", "The shares of the highest filled and the lowest empty state are means over any states that are degenerate with them. Those within 0.3 eV can differ, since a flatter band nearby can outweigh that state.", "The rest of the states lies in shells that aren't named, such as most elements' outer s, or in no orbital, as between the atoms. At the lowest empty state it is so large that the named shells are a poor description. Most metals' empty p shells aren't projected on, so their neighbours' counts and shares take in part of that weight.", "The remaining notes are on the crystal's structure and ground state.", "r²SCAN+rVV10 puts Cu's and Ag's filled d levels too high, so such a compound's gap is typically 0.6 to 1.1 eV too narrow, and can close."], "caution": "Some of these results are doubtful; see the notes after them.", "values": {"filled_shells": {"Ag 4d": {"electrons_per_atom": 9.8, "centre_eV": -2.33, "lower_mark_eV": -4.3, "upper_mark_eV": -0.9}, "C 2p": {"electrons_per_atom": 2.9, "centre_eV": -5.25, "lower_mark_eV": -9.9, "upper_mark_eV": -2.0}, "As 4s": {"electrons_per_atom": 0.7, "centre_eV": -10.46, "lower_mark_eV": -12.6, "upper_mark_eV": -6.4}, "As 4p": {"electrons_per_atom": 1.4, "centre_eV": -6.04, "lower_mark_eV": -8.5, "upper_mark_eV": -3.3}, "O 2p": {"electrons_per_atom": 4.9, "centre_eV": -3.96, "lower_mark_eV": -7.0, "upper_mark_eV": -1.5}, "N 2p": {"electrons_per_atom": 3.7, "centre_eV": -4.06, "lower_mark_eV": -7.3, "upper_mark_eV": -1.7}, "H 1s": {"electrons_per_atom": 0.7, "centre_eV": -6.57, "lower_mark_eV": -10.6, "upper_mark_eV": -3.9}}, "shares_within_0.3_eV_of_the_valence_band_top_percent": {"Ag 4d": 60, "O 2p": 22, "C 2p": 4, "N 2p": 3, "As 4p": 1, "the rest": 10}, "shares_within_0.3_eV_of_the_conduction_band_bottom_percent": {"C 2p": 45, "O 2p": 8, "As 4p": 5, "As 4s": 4, "Ag 4d": 3, "H 1s": 2, "N 2p": 1, "the rest": 31}, "shares_of_the_highest_filled_state_percent": {"Ag 4d": 53, "O 2p": 14, "C 2p": 8, "N 2p": 7, "As 4p": 1, "the rest": 18}, "shares_of_the_lowest_empty_state_percent": {"O 2p": 13, "As 4s": 9, "C 2p": 9, "Ag 4d": 7, "H 1s": 3, "As 4p": 1, "the rest": 57}}, "structure": {"cell": {"a": 5.743, "b": 10.853, "c": 12.7, "alpha": 86.5, "beta": 86.09, "gamma": 85.18}, "sites": [["Ag", "2i", 0.1597, 0.2707, 0.1258], ["Ag", "2i", 0.2785, 0.9876, 0.0593], ["Ag", "2i", 0.3146, 0.7172, 0.9697], ["C", "2i", 0.0464, 0.6427, 0.2734], ["C", "2i", 0.0601, 0.5599, 0.663], ["C", "2i", 0.0926, 0.5336, 0.3341], ["C", "2i", 0.1568, 0.3424, 0.7814], ["C", "2i", 0.1555, 0.881, 0.5558], ["C", "2i", 0.2184, 0.8395, 0.4558], ["C", "2i", 0.2303, 0.4431, 0.074], ["C", "2i", 0.2584, 0.5452, 0.7212], ["C", "2i", 0.3094, 0.4354, 0.7802], ["C", "2i", 0.3198, 0.8699, 0.6321], ["C", "2i", 0.3947, 0.2271, 0.489], ["C", "2i", 0.4423, 0.7841, 0.4341], ["C", "2i", 0.4539, 0.1829, 0.3893], ["As", "2i", 0.2161, 0.9252, 0.7683], ["As", "2i", 0.2501, 0.1879, 0.852], ["O", "2i", 0.0659, 0.1022, 0.2076], ["O", "2i", 0.0809, 0.139, 0.9564], ["O", "2i", 0.2141, 0.0873, 0.7489], ["O", "2i", 0.3981, 0.876, 0.862], ["O", "2i", 0.4656, 0.8154, 0.1294], ["N", "2i", 0.2494, 0.545, 0.0438], ["H", "2i", 0.0251, 0.645, 0.6156], ["H", "2i", -0.0204, 0.9211, 0.5748], ["H", "2i", 0.0923, 0.8497, 0.3954], ["H", "2i", 0.1677, 0.7145, 0.2668], ["H", "2i", 0.2487, 0.521, 0.3784], ["H", "2i", 0.2207, 0.2702, 0.5078], ["H", "2i", 0.3759, 0.6186, 0.72], ["H", "2i", 0.3278, 0.1896, 0.3288], ["H", "2i", 0.4654, 0.4226, 0.8243], ["H", "2i", 0.4911, 0.7499, 0.3567]], "relaxed_in": "r²SCAN+rVV10", "starting_structure": "a measured one from the Crystallography Open Database"}, "ground_state": {"method": "r²SCAN+rVV10", "program": "our DFT code", "energy_above_hull_meV_per_atom": 316, "magnetic_order": "none"}, "notes_on_the_results": {"notes": ["What a shell has below the lowest energy that is counted, as in the 2s bands of N, O and F, is left out, so its count can be short. That limit may run through a band here, so the marks and centres of H 1s may depend on it.", "The remaining notes are on the crystal's structure and ground state.", "Its volume ends 6% smaller than in the measured structure from which it began. The calculation leaves out thermal and zero-point expansion."]}, "run_times": {"this_property": ["Our DFT code, r²SCAN+rVV10 single point with density of states (68 atoms, 45 k-points, 300-point k-mesh for the density of states): 7.0 min on 16 vCPUs (AMD EPYC)."]}}